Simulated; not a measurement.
{"formula": "CoAl", "space_group": "Pm-3m", "property": "magnetic ordering temperature, exchange couplings and magnons", "method": {"name": "r²SCAN linear response, with a classical Monte Carlo", "program": "The DFT code and UppASD 6.0.2"}, "notes": ["The spins are turned slightly, with all the electrons free to relax, and the energy is mapped on E = −Σ J e·e over pairs of unit vectors, so a positive J favours parallel spins.", "The model leaves out anisotropy, which can hold a collinear order against a small gain.", "The Curie–Weiss temperature is much rougher than an ordering temperature, and can have the wrong sign where couplings compete.", "A coupling's neighbours are the number of such pairs that an atom of its first site has, on average.", "The remaining notes are on the crystal's structure and ground state.", "r²SCAN can give a metal moments that are too large, or that the real one lacks, and can choose the wrong order."], "caution": "Some of these results are doubtful; see the notes after them.", "structure": {"cell": {"a": 2.834}, "sites": [["Co", "1a", 0, 0, 0], ["Al", "1b", 0.5, 0.5, 0.5]], "relaxed_in": "r²SCAN", "starting_structure": "a calculated one from the Materials Project"}, "values": {"neel_temperature_K": null, "mean_field_temperature_K": null, "curie_weiss_temperature_K": -242, "model_keeps_the_order": false, "magnon_bandwidth_meV": null, "mean_spins_with_what_they_induce_μB": {"Co": 0.41}, "chief_couplings": [{"pair": "Co–Co", "distance_Å": 2.83, "neighbours": 2, "spins": "parallel", "J_meV": -3.2}, {"pair": "Co–Co", "distance_Å": 2.83, "neighbours": 4, "spins": "opposed", "J_meV": -1.3}, {"pair": "Co–Co", "distance_Å": 4.01, "neighbours": 8, "spins": "opposed", "J_meV": -8.0}, {"pair": "Co–Co", "distance_Å": 4.01, "neighbours": 4, "spins": "parallel", "J_meV": -1.8}, {"pair": "Co–Co", "distance_Å": 4.91, "neighbours": 8, "spins": "parallel", "J_meV": -1.3}, {"pair": "Co–Co", "distance_Å": 5.67, "neighbours": 2, "spins": "parallel", "J_meV": 8.9}, {"pair": "Co–Co", "distance_Å": 5.67, "neighbours": 4, "spins": "parallel", "J_meV": 2.2}, {"pair": "Co–Co", "distance_Å": 6.34, "neighbours": 8, "spins": "parallel", "J_meV": -1.6}, {"pair": "Co–Co", "distance_Å": 6.34, "neighbours": 8, "spins": "opposed", "J_meV": 0.8}, {"pair": "Co–Co", "distance_Å": 6.34, "neighbours": 8, "spins": "opposed", "J_meV": 0.2}, {"pair": "Co–Co", "distance_Å": 8.5, "neighbours": 2, "spins": "parallel", "J_meV": 1.6}, {"pair": "Co–Co", "distance_Å": 8.5, "neighbours": 4, "spins": "opposed", "J_meV": 0.8}, {"pair": "Co–Co", "distance_Å": 8.5, "neighbours": 24, "spins": "67% opposed", "J_meV": 0.0}]}, "ground_state": {"method": "r²SCAN", "program": "dft", "energy_above_hull_meV_per_atom": 0, "magnetic_order": "antiferromagnetic"}, "notes_on_the_results": {"notes": ["The state that began with all its spins parallel has moments of quite other sizes, and lies 21 meV per spin above this order in r²SCAN, which is far less than in the model. So its spins don't follow the model, and none of these values can be relied on.", "In this calculation it is a metal.", "All of one atom's couplings add up to: Co +62.2 meV. In such a sum each counts as positive where it favours this order. The model fades them out between 12 and 24 Å, and each sum is of the faded ones, though the chief couplings are given whole. Pairs that the crystal's symmetry relates have different couplings in this order, which no Heisenberg model on a rigid lattice would give. One cause may be that the order strains the cell, so that the pairs' lengths differ from those listed by up to 0.14 Å. The couplings are therefore averaged, and then add up to: Co +46.4 meV. In the model, parallel spins lie 55 meV per spin above this order, with the structure held.", "Cooled in UppASD, the model ends in another collinear order, 13 meV per spin below this order. That gain is 35.7% of the cooled state's energy. In that state the Co–Co pairs at 4.01 Å that are opposed in this order have a mean cosine of 0.00, and the Co–Co pairs at 4.01 Å that are parallel in this order have a mean cosine of −1.00. That is for the averaged couplings. With those that were calculated, a small turn lowers this order's energy markedly, so a canted state or another order may lie lower.", "In a classical Monte Carlo (UppASD) the cooled state orders at 237 K, against 279 K in mean field. Since that state isn't the collinear order that was calculated, neither of its temperatures is given as a value. Couplings from small turns may not hold so far from the calculated order, so they suggest only that turning some spins would lower it. Moments this small change their size as they turn, which the model leaves out, so the temperatures may be wrong by a factor of two or more.", "The response is on a k-mesh of 2,000 points, with a smearing of 0.1 eV.", "A metal's distant couplings converge slowly. In our test on 142 metals of up to 16 atoms, by the force theorem, a k-mesh 1.5 times as fine, with the couplings faded out by 36 Å, changed the mean-field temperature by a median 1%. It changed those stiffnesses and magnon speeds that we would give as values by a median 3%, and one in ten by over 14%, and it reversed the order's stability against small turns in 9 of the metals.", "The remaining notes are on the crystal's structure and ground state.", "In its magnetic order, a distortion strains the crystal by up to 1.7%, which is averaged out in the structure that is given."]}, "run_times": {"this_property": ["r²SCAN single point (4 atoms, 300 k-points, spin-polarised, light settings): 4 s on 4 vCPUs (AMD EPYC).", "r²SCAN single point with exchange couplings (4 atoms, 2,000 k-points, spin-polarised): 4.1 min on 4 vCPUs (Intel Xeon).", "UppASD, classical Heisenberg Monte Carlo temperature scan with the model's ground state (2 spins and 2,536 couplings per cell, supercells of some thousands of spins): 13 min on 4 vCPUs (AMD EPYC).", "Together these used 69 vCPU-minutes."]}}